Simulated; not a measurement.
{"formula": "C15H17Cl2NO2", "space_group": "P-1", "property": "effective masses", "method": {"name": "r²SCAN+rVV10 without spin–orbit coupling or phonons, as the bare bands' conductivity masses, averaged over each edge's carriers at 300 K", "program": "The DFT code and BoltzTraP2 26.3.1"}, "notes": ["A carrier's mass is the harmonic mean over directions.", "The distance to the next band is the least at one k-point, among the states within 0.1 eV of the edge.", "A density-of-states mass gives the effective density of states at 300 K, and can lie under the conductivity mass where a band isn't parabolic.", "Values are capped at 50 mₑ. A heavier mass is only rough, and the interpolation's noise can make it far too light.", "Coordinates of k are in the reciprocal axes of the conventional cell.", "The remaining notes are on the crystal's structure and ground state.", "In a crystal of molecules, the gap in r²SCAN+rVV10 was typically 35 to 45% narrower than by G₀W₀ in our tests."], "structure": {"cell": {"a": 8.406, "b": 9.664, "c": 9.773, "alpha": 89.15, "beta": 112.7, "gamma": 104.58}, "sites": [["C", "2i", -0.0088, 0.0661, 0.1793], ["C", "2i", 0.0298, 0.6885, 0.843], ["C", "2i", 0.0516, 0.8044, 0.4537], ["C", "2i", 0.1041, 0.8321, 0.8365], ["C", "2i", 0.1465, 0.3556, 0.1692], ["C", "2i", 0.1655, 0.1129, 0.1881], ["C", "2i", 0.2026, 0.3258, 0.7681], ["C", "2i", 0.2276, 0.4693, 0.6964], ["C", "2i", 0.2248, 0.5122, 0.1718], ["C", "2i", 0.2561, 0.2697, 0.5666], ["C", "2i", 0.2459, 0.2564, 0.1845], ["C", "2i", 0.2686, 0.4327, 0.5622], ["C", "2i", 0.3773, 0.3027, 0.8819], ["C", "2i", 0.4359, 0.2399, 0.6572], ["C", "2i", 0.4829, 0.6933, 0.182], ["H", "2i", 0.0671, 0.0448, 0.8097], ["H", "2i", 0.0787, 0.7109, 0.5155], ["H", "2i", 0.1048, 0.6099, 0.8556], ["H", "2i", 0.0954, 0.897, 0.5348], ["H", "2i", 0.1054, 0.3146, 0.819], ["H", "2i", 0.1029, 0.5013, 0.658], ["H", "2i", 0.1324, 0.8251, 0.3874], ["H", "2i", 0.1699, 0.4535, 0.4582], ["H", "2i", 0.1999, 0.2133, 0.4555], ["H", "2i", 0.3319, 0.5566, 0.7742], ["H", "2i", 0.3476, 0.1967, 0.9216], ["H", "2i", 0.3834, 0.2902, 0.1957], ["H", "2i", 0.3998, 0.4953, 0.5696], ["H", "2i", 0.3823, 0.7453, 0.1124], ["H", "2i", 0.4344, 0.3817, 0.9785], ["H", "2i", 0.4134, 0.1236, 0.6598], ["H", "2i", 0.4685, 0.7232, 0.3948], ["O", "2i", 0.1478, 0.6023, 0.1741], ["O", "2i", 0.3893, 0.5412, 0.173], ["N", "2i", 0.1359, 0.214, 0.6435], ["Cl", "2i", 0.2881, -0.0116, 0.2095], ["Cl", "2i", 0.3216, 0.8865, 0.8472]], "relaxed_in": "r²SCAN+rVV10", "starting_structure": "a measured one from the Crystallography Open Database"}, "values": {"electron_mass_mₑ": 31, "electron_masses_by_direction_mₑ": {"at 10° from [110]": 13, "at 18° from [1−10]": "over 50", "at 6° from the normal to the ab plane": "over 50"}, "electron_density_of_states_mass_mₑ": 13, "effective_density_of_conduction_states_at_300_K_per_cm3": 1.2e+21, "conduction_bottom_at": "zone-boundary point k = (0.5, 0, 0)", "distance_to_the_next_conduction_band_eV": 0.03, "hole_mass_mₑ": 7.8, "hole_masses_by_direction_mₑ": {"along b": 2.7, "at 15° from a": "over 50", "at 6° from the normal to the ab plane": "over 50"}, "hole_density_of_states_mass_mₑ": 9.2, "effective_density_of_valence_states_at_300_K_per_cm3": 7e+20, "valence_top_at": "Γ", "distance_to_the_next_valence_band_eV": 0.08}, "ground_state": {"method": "r²SCAN+rVV10", "program": "dft", "energy_above_hull_meV_per_atom": 217, "magnetic_order": "none"}, "notes_on_the_results": {"notes": ["Electrons, whose edge lies at the zone-boundary point k = (0.5, 0, 0): 13.1 mₑ at 10° from [110], 70 at 18° from [1−10] and 220 at 6° from the normal to the ab plane, with a harmonic mean of 31.5. Their density-of-states mass, with all bands and valleys, is 12.9 mₑ. At the edge's own wavevector, the next band lies 0.17 eV higher. Among the states within 0.1 eV of the edge, that vertical distance falls to about 0.03 eV.", "Holes, whose edge lies at Γ: 2.68 mₑ along b, 120 at 15° from a and 680 at 6° from the normal to the ab plane, with a harmonic mean of 7.83. Their density-of-states mass, with all bands and valleys, is 9.24 mₑ. At the edge's own wavevector, the next band lies 0.26 eV lower. Among the states within 0.1 eV of the edge, that vertical distance falls to about 0.08 eV.", "The remaining notes are on the crystal's structure and ground state.", "Its volume ends 7% smaller than in the measured structure from which it began. The calculation leaves out thermal and zero-point expansion."], "on_the_method": {"known_error": "We have no test on crystals of molecules or on bands as narrow as its electrons' and holes', whose masses depend strongly on the functional, and whose real carriers often hop as small polarons."}}, "run_times": {"this_property": ["r²SCAN+rVV10 single point with band energies, 4 runs (74 atoms, 18 k-points): from 15 s (bands at 42 k-points) to 92 s (bands at 300 k-points) on 16 vCPUs, summing to 3.4 min.", "BoltzTraP2, band interpolation and Boltzmann transport (74 atoms, 4 bands, 302 irreducible k-points): 2 s on 4 vCPUs (AMD EPYC).", "Together these used 55 vCPU-minutes."]}}